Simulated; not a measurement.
{"formula": "K2Na2HgSb2", "space_group": "R-3m", "property": "relaxed structure and formation energy", "method": {"name": "r²SCAN+rVV10", "program": "our DFT code"}, "notes": ["A learned potential took the relaxation's first steps, and DFT finished it. No distortion of lower symmetry was looked for, except any that an order of spins or orbitals brings, so the crystal may be unstable against one.", "The values with spin–orbit coupling rest on a further run, with no atom moved. All the others leave it out. In our tests on six compounds, our DFT code and VASP differed by 0.01 eV per atom on average in the coupling's effect on the formation energy.", "The hull is built from a list of measured and predicted phases of these elements, in the same method. Most of those were relaxed by a learned potential and then loosely by DFT, which in a few left the potential's cell as it was.", "Our list of phases has no other structure of this formula, so none was compared.", "Without spin–orbit coupling, a narrow gap in r²SCAN+rVV10 of a compound of Sb, Te, Hg or Tl can be too wide as well as too narrow.", "With spin–orbit coupling a gap in r²SCAN+rVV10 is usually too narrow, so it needn't be nearer the real one than the gap without."], "values": {"formation_energy_eV_per_atom": -0.462, "energy_above_hull_meV_per_atom": 66, "cohesive_energy_eV_per_atom": 1.95, "band_gap_eV": 1.12, "gap_is_direct": true, "least_direct_gap_eV": 1.12, "density_g_per_cm3": 3.46, "volume_Å3_per_atom": 38.99, "magnetic_order": "none", "formation_energy_with_spin_orbit_eV_per_atom": -0.473, "band_gap_with_spin_orbit_eV": 0.95, "least_direct_gap_with_spin_orbit_eV": 0.95, "dimensions_of_bonding": 3, "is_polar": false, "nearest_neighbours_Å": {"Hg–Sb": 2.64, "Na–Sb": 3.34, "K–Sb": 3.45}, "neighbours": {"K": "4 Sb (3 at 3.45 and 1 at 3.55 Å), 3 Na at 3.82 Å and 3 K at 3.99 Å", "Na": "3 Sb at 3.34 Å, 3 Hg at 3.71 Å and 3 K at 3.82 Å", "Hg": "2 Sb at 2.64 Å (180° apart) and 6 Na at 3.71 Å", "Sb": "1 Hg at 2.64 Å, 3 Na at 3.34 Å and 4 K (3 at 3.45 and 1 at 3.55 Å)"}, "lowest_mixture_of_other_formulas": [{"formula": "KNa2Sb", "space_group": "Fm-3m", "share_of_atoms": 0.571, "formation_energy_eV_per_atom": -0.589, "structure_is_from": "the Materials Project"}, {"formula": "KHgSb", "space_group": "P6_3/mmc", "share_of_atoms": 0.429, "formation_energy_eV_per_atom": -0.447, "structure_is_from": "the Materials Project"}], "energy_above_that_mixture_meV_per_atom": 66}, "structure": {"cell": {"a": 5.597, "c": 30.179}, "sites": [["K", "6c", 0, 0, 0.2054], ["Na", "6c", 0, 0, 0.3936], ["Hg", "3a", 0, 0, 0], ["Sb", "6c", 0, 0, 0.0876]], "relaxed_in": "r²SCAN+rVV10", "before_relaxation": {"source": "a calculated one from the Open Quantum Materials Database", "space_group": "R-3m", "cell": {"a": 5.641, "c": 30.392}, "sites": [["K", "6c", 0, 0, 0.2061], ["Na", "6c", 0, 0, 0.3953], ["Hg", "3a", 0, 0, 0], ["Sb", "6c", 0, 0, 0.0884]]}}, "notes_on_the_results": {"notes": ["The formation energy is relative to bcc K, bcc Na, solid Hg and rhombohedral Sb.", "No moments survive from a start with parallel spins.", "The band gap is direct, at Γ."], "on_the_method": {"known_error": "On compounds with a large volume per atom in our tests, it missed measured formation enthalpies by 0.06 eV per atom and volumes by 1.7% on average. Its competing phases and elements may have used any of our builds. Put on one zero, their energies agreed within 0.13 meV per atom in nine of ten, but about one magnetic run in fifty ended in another state."}}, "run_times": {"relaxation_and_ground_state": ["The learned potential PET-MAD, first guess at the structure, which DFT may not use (7 atoms): 9 s on 4 vCPUs (AMD EPYC).", "Our DFT code, r²SCAN+rVV10 single point, 2 runs (7 atoms): 7 s (25 k-points) and 14 s (32 k-points, spin-polarised) on 4 vCPUs (Intel Xeon).", "Our DFT code, r²SCAN+rVV10 relaxation (7 atoms, 32 k-points, 6 steps): 21 s on 4 vCPUs (Intel Xeon).", "Our DFT code, r²SCAN+rVV10 relaxation (7 atoms, 196 k-points, 4 steps): 9 s on 16 vCPUs (Intel Xeon).", "Our DFT code, r²SCAN+rVV10 single point with band energies, 2 runs (7 atoms, 32 k-points): 9 s (bands at 3 k-points) and 12 s (bands at 46 k-points) on 4 vCPUs (Intel Xeon).", "Our DFT code, r²SCAN+rVV10+SOC single point with band energies, 2 runs (7 atoms, 25 k-points): 12 s (with a search for the band edges over many further k-points) and 13 s (bands at 9 k-points) on 16 vCPUs (Intel Xeon).", "Together these used 14 vCPU-minutes."]}}